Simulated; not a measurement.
{"formula": "NiRh4Al3", "space_group": "P4/mmm", "property": "Bader charges", "method": {"name": "r²SCAN, with Bader's analysis of the density", "program": "our DFT code", "known_error": "In our tests on over 100 crystals, our DFT code's and VASP's mean charges of an element differed by 0.01 e in the median, and by about 0.3 e at most, in perchlorates, where our DFT code's match a calculation with all the electrons."}, "notes": ["Sites are numbered by element in the order of the structure's list, and are given only where an element's atoms differ by 0.05 e or more.", "A Bader charge is not an oxidation state: in a salt it's usually smaller, and in an alloy it also counts how the atoms share the space.", "Our own script averages the atoms' charges, and gives any maximum of the density on a bond between two like atoms of a non-metal or metalloid to those atoms.", "Electrons between the atoms, as in an electride, count as an atom's unless the density has a maximum there.", "The remaining notes are on the crystal's structure and ground state.", "r²SCAN can give a metal moments that are too large, or that the real one lacks, and can choose the wrong order."], "caution": "The crystal's structure or ground state is in some doubt; see the notes after the results.", "values": {"mean_charges_e": {"Ni": 0.23, "Rh": -1.61, "Al": 2.07}, "charges_of_unlike_sites_e": {"Al1": 2.09, "Al2": 2.02, "Al3": 2.11}, "mean_basin_volumes_Å3": {"Ni": 10.5, "Rh": 19.7, "Al": 5.0}}, "structure": {"cell": {"a": 4.194, "c": 5.929}, "sites": [["Ni", "1a", 0, 0, 0], ["Rh", "4i", 0, 0.5, 0.2517], ["Al", "1b", 0, 0, 0.5], ["Al", "1c", 0.5, 0.5, 0], ["Al", "1d", 0.5, 0.5, 0.5]], "relaxed_in": "r²SCAN", "starting_structure": "a calculated one from the Alexandria database"}, "ground_state": {"method": "r²SCAN", "program": "our DFT code", "energy_above_hull_meV_per_atom": 5, "magnetic_order": "ferromagnetic", "kind_of_order_is_decided_in_this_method": false}, "repeats": [{"of": "Bader's analysis", "report": ["The program critic2 divided VASP's r²SCAN density of our DFT code's structure among the atoms by Bader's method.", "Bader charges, in e, as each element's mean: Ni +0.23, Rh −1.60 and Al +2.05.", "Where an element's atoms differ, their charges by site are: Al1 +2.06, Al2 +2.00 and Al3 +2.09."]}], "notes_on_the_results": {"notes": ["The remaining notes are on the crystal's structure and ground state.", "The magnetic order is undecided, since an order that lay near or below parallel spins in rougher runs has no final run on this structure."]}, "run_times": {"this_property": ["Our DFT code, r²SCAN single point with Bader charges (16 atoms, 432 k-points, spin-polarised): 52 s on 16 vCPUs (AMD EPYC)."]}}